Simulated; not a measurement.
{"material": "amorphous SiO₂/largely crystalline HfO₂ with an oxide layer of 50% Ag and 50% Dy", "family": "dipole layers between amorphous silica and largely crystalline hafnia", "design": {"dopant": "Ag", "codopant": "Dy", "share": 50}, "added_cations_1e14_per_cm2": {"Ag": 3.63, "Dy": 3.63}, "method": "Learned potentials made this structure. NEP89 quenched the two films, and PET-MAD relaxed them, and then, with every mass set to 25 u, melted the middle of the stack at 5000 K, held it at 3200 K for 4.5 ps, cooled it to 1400 K in 9 ps and then to 100 K, and relaxed it. r²SCAN in our DFT code at 500 eV (PAW, Γ point, dipole correction) then relaxed it for up to 12 steps, towards 0.12 eV/Å. Atoms tagged 0 stayed where the potentials put them, and those tagged 2 moved as one body. The undoped stacks' and crystalline oxides' values were calculated beforehand in our DFT code, with the same PAW files. A threshold shift is the vacuum step of a blank, which is the same stack with a layer of HfO₂, less this stack's. The learned potential is poor for open 4f shells, so it melted Y in place of Dy, and only the DFT relaxation tells the two apart. There Dy is trivalent, with its 4f electrons held in the core, so their levels are left out of the gap.", "check_against_measurements": "This method missed its check: for six elements, differences between mean shifts were 0.32 V off, where 0.25 was allowed and predicting no change gives 0.44. That supports a large change's direction, and not its size. The other quantities are unchecked. No measured shift was compared for Ag. Measured with Dy alone, in other stacks: about −0.25 V from a 1 nm cap, of which an unknown share reached the interface (Van Elshocht et al., Journal of Vacuum Science and Technology B 27, 209, 2009).", "limits": "There is no silicon channel, gate metal or fixed charge, and the layer was put at the interface by hand. The potentials have no explicit long-range electrostatics. PET-MAD's energies favour large dipoles more than r²SCAN's do, so it probably exaggerates differences between layers. The slab's free faces can set its gap. The melt's height is fixed by an assumed volume for each oxide, which the added thickness mostly repeats.", "note": "This is one small glass. Its step scatters from glass to glass by 0.6 to 1.2 V, depending on the layer, so only the mean of many is a prediction. A state's shares are as our DFT code divides it among the atoms, and another division would give other shares.", "caution": "Some of these results are doubtful; see the notes after them.", "zero_of_the_shifts": "The blank only adds HfO₂ to HfO₂, which should shift nothing, yet its vacuum step lies 0.26 ± 0.05 V from that of the stack with no layer, for an unknown cause. So the zero of these shifts is unsure by about that much, and those from the blank were mostly more negative than the measured ones.", "threshold_shift_of_all_cells_V": {"mean": -0.834, "standard_error": 0.084, "cells": 120, "mean_from_the_stack_with_no_layer": -0.566}, "r2SCAN": {"vacuum_step_hafnia_less_silica_eV": -1.58, "slab_gap_eV": 2.629, "highest_filled_state_shares": {"O": 0.39, "Si": 0.01, "Hf": 0.0, "Dy": 0.01, "Ag": 0.58}, "lowest_empty_state_shares": {"O": 0.44, "Si": 0.02, "Hf": 0.43, "Dy": 0.02, "Ag": 0.1}, "threshold_shift_V": 0.036, "largest_force_left_eV_per_angstrom": 0.095, "dopants": {"Ag": {"effective_coordination_number": 2.67, "oxygen_bond_angstrom": 2.209, "share_of_its_oxygens_on_Si": 0.8, "share_of_its_oxygens_on_Hf": 0.2}, "Dy": {"effective_coordination_number": 4.89, "oxygen_bond_angstrom": 2.229, "share_of_its_oxygens_on_Si": 0.47, "share_of_its_oxygens_on_Hf": 0.58}}, "Si_O_Si_bridges": 38, "oxygens_on_one_Si": 20, "O_O_bonds": 0}, "structure_from_the_learned_potentials": {"cell_angstrom": [10.5, 10.5, 29.0], "elements": "O Si Si Si O O O Si O O O O O O O Si O O Si Si O O Si O O Si O O Si O Si O Si O Si O O O Si O O O O O Si Si O O O Si O O O O Si O O Si O O O O O Si O Si O Si Si Si O O O O O Hf O Hf O O Hf Hf Hf Hf Hf O O O Hf O O O O Hf O Hf O O O O O O O O O O O O O Hf O Hf Hf O Hf Hf O O O O Hf Hf O O O Hf O O Hf O Hf Hf Hf O O O Hf O O O O Hf O O O O Dy O O Ag O Ag O Dy Dy O Ag O Dy Ag", "tags": "1110101001101010110001001000111010000111111011110110101010000101001110101111211111112121212222212212122212221221222111112111222111222211221221211111111111111111", "positions_angstrom": [[0.505, 9.62, 17.665], [6.154, 8.582, 10.424], [0.18, 9.882, 10.99], [6.634, 8.382, 7.517], [7.496, 1.499, 14.636], [3.826, 2.789, 8.832], [1.165, 0.389, 9.981], [9.465, 2.589, 8.285], [0.504, 2.255, 7.821], [0.545, 6.248, 14.936], [0.904, 9.833, 12.402], [0.215, 10.23, 7.779], [6.827, 8.933, 11.886], [9.564, 5.928, 6.098], [4.687, 1.531, 12.413], [0.152, 10.073, 6.143], [0.239, 4.344, 12.617], [5.97, 6.892, 10.516], [8.408, 1.641, 5.848], [4.251, 2.934, 7.293], [5.741, 6.997, 7.519], [4.605, 9.009, 10.368], [5.97, 5.375, 7.44], [7.142, 5.053, 6.376], [3.626, 5.443, 9.622], [5.689, 0.572, 6.11], [8.088, 7.968, 6.974], [10.138, 7.206, 8.408], [8.665, 1.564, 11.157], [7.368, 4.579, 11.316], [7.044, 5.614, 10.179], [8.391, 1.663, 7.483], [3.63, 3.923, 10.059], [6.766, 9.087, 8.96], [2.854, 0.858, 6.156], [1.548, 0.157, 5.484], [4.211, 0.313, 5.44], [2.189, 3.729, 10.886], [9.913, 6.906, 9.931], [10.473, 8.258, 10.663], [7.048, 1.775, 11.246], [8.128, 9.285, 16.596], [1.986, 6.192, 12.094], [4.683, 4.481, 6.993], [0.766, 6.138, 16.588], [1.954, 9.674, 16.838], [7.536, 7.524, 14.204], [9.278, 2.425, 9.902], [3.076, 2.492, 6.231], [7.096, 3.077, 14.687], [0.235, 5.575, 10.316], [6.43, 4.784, 8.876], [8.325, 6.632, 10.006], [9.149, 4.119, 7.889], [7.197, 8.975, 13.511], [2.651, 0.53, 7.766], [3.514, 8.091, 12.939], [9.586, 7.378, 6.875], [9.504, 0.503, 5.45], [8.792, 3.213, 5.45], [6.974, 1.133, 5.26], [4.886, 3.616, 11.05], [6.045, 9.573, 6.605], [5.816, 2.627, 11.959], [5.433, 1.809, 7.147], [8.686, 4.574, 6.395], [9.194, 0.049, 10.828], [8.903, 0.878, 14.036], [1.196, 4.938, 11.458], [1.196, 0.878, 8.4], [6.089, 9.671, 14.498], [10.424, 8.464, 5.978], [6.051, 3.346, 18.899], [3.144, 3.413, 17.799], [0.993, 7.801, 20.026], [3.908, 10.02, 19.672], [10.144, 1.258, 21.925], [0.334, 9.71, 19.793], [4.601, 8.086, 19.82], [10.428, 2.14, 17.833], [4.033, 7.227, 17.9], [10.456, 4.265, 14.524], [10.108, 3.219, 19.564], [2.762, 4.206, 19.659], [6.644, 5.037, 23.314], [8.408, 7.229, 20.072], [4.896, 8.989, 23.678], [4.836, 1.355, 20.257], [4.896, 7.621, 22.208], [9.256, 1.794, 12.7], [3.14, 3.787, 21.728], [6.644, 6.505, 21.919], [10.148, 3.786, 21.731], [10.144, 5.036, 23.316], [3.142, 1.257, 21.922], [6.293, 10.064, 16.516], [4.891, 3.74, 23.678], [1.397, 8.986, 23.68], [5.714, 8.21, 16.998], [10.143, 6.505, 21.923], [5.342, 0.112, 18.243], [1.396, 3.739, 23.69], [1.393, 0.928, 23.74], [8.394, 0.932, 23.739], [2.017, 6.662, 17.422], [8.391, 6.184, 23.737], [6.651, 3.784, 21.73], [4.895, 0.93, 23.732], [8.382, 2.337, 20.127], [4.895, 2.371, 22.207], [6.652, 9.034, 21.725], [9.309, 0.361, 17.231], [1.394, 7.62, 22.205], [1.393, 6.182, 23.738], [8.395, 7.623, 22.206], [1.611, 2.569, 16.754], [3.13, 9.11, 17.855], [1.437, 2.938, 14.8], [6.708, 5.644, 17.696], [9.118, 10.462, 19.208], [10.144, 10.283, 23.311], [10.078, 6.508, 19.32], [8.571, 9.857, 13.59], [9.905, 0.938, 15.297], [3.146, 6.506, 21.923], [6.647, 10.286, 23.31], [10.146, 9.035, 21.724], [7.449, 1.166, 17.406], [6.613, 1.525, 19.274], [8.963, 4.796, 19.248], [1.394, 2.373, 22.214], [8.396, 2.375, 22.212], [3.143, 10.282, 23.31], [8.399, 3.74, 23.689], [0.575, 4.492, 16.639], [4.359, 5.9, 16.437], [3.143, 5.035, 23.314], [6.648, 1.257, 21.92], [2.016, 0.102, 19.768], [4.896, 6.182, 23.74], [8.398, 8.989, 23.681], [5.148, 4.353, 17.274], [3.144, 9.034, 21.723], [1.002, 5.014, 19.531], [4.305, 5.454, 19.149], [1.85, 8.86, 15.493], [6.911, 5.3, 19.803], [6.041, 3.321, 15.867], [6.306, 3.392, 13.313], [7.561, 5.848, 12.956], [2.307, 0.749, 16.632], [4.178, 10.05, 13.032], [1.482, 2.625, 20.13], [3.717, 7.098, 11.029], [1.536, 8.044, 13.555], [9.874, 6.753, 17.303], [3.614, 0.576, 10.458], [8.484, 3.963, 14.837], [7.604, 7.13, 16.413], [2.897, 2.176, 13.417]]}, "structure_after_r2SCAN": {"cell_angstrom": [10.5, 10.5, 29.0], "elements": "O Si Si Si O O O Si O O O O O O O Si O O Si Si O O Si O O Si O O Si O Si O Si O Si O O O Si O O O O O Si Si O O O Si O O O O Si O O Si O O O O O Si O Si O Si Si Si O O O O O Hf O Hf O O Hf Hf Hf Hf Hf O O O Hf O O O O Hf O Hf O O O O O O O O O O O O O Hf O Hf Hf O Hf Hf O O O O Hf Hf O O O Hf O O Hf O Hf Hf Hf O O O Hf O O O O Hf O O O O Dy O O Ag O Ag O Dy Dy O Ag O Dy Ag", "tags": "1110101001101010110001001000111010000111111011110110101010000101001110101111211111112121212222212212122212221221222111112111222111222211221221211111111111111111", "positions_angstrom": [[0.472, 9.564, 17.501], [6.091, 8.551, 10.369], [0.146, 9.895, 10.964], [6.634, 8.382, 7.517], [7.476, 1.441, 14.518], [3.826, 2.789, 8.832], [1.156, 0.383, 9.972], [9.465, 2.589, 8.285], [0.504, 2.255, 7.821], [0.448, 6.211, 14.781], [0.828, 9.889, 12.394], [0.215, 10.23, 7.779], [6.741, 8.935, 11.816], [9.564, 5.928, 6.098], [4.656, 1.509, 12.3], [0.152, 10.073, 6.143], [0.155, 4.288, 12.503], [5.93, 6.861, 10.494], [8.408, 1.641, 5.848], [4.251, 2.934, 7.293], [5.741, 6.997, 7.519], [4.54, 8.952, 10.247], [5.97, 5.375, 7.44], [7.142, 5.053, 6.376], [3.562, 5.43, 9.545], [5.689, 0.572, 6.11], [8.088, 7.968, 6.974], [10.138, 7.206, 8.408], [8.628, 1.551, 11.092], [7.412, 4.567, 11.272], [7.044, 5.618, 10.168], [8.391, 1.663, 7.483], [3.596, 3.928, 10.026], [6.766, 9.087, 8.96], [2.854, 0.858, 6.156], [1.548, 0.157, 5.484], [4.211, 0.313, 5.44], [2.144, 3.697, 10.821], [9.888, 6.913, 9.923], [10.471, 8.247, 10.685], [7.013, 1.774, 11.154], [8.082, 9.208, 16.468], [1.954, 6.126, 12.042], [4.683, 4.481, 6.993], [0.707, 6.095, 16.42], [1.916, 9.618, 16.671], [7.446, 7.505, 14.112], [9.288, 2.438, 9.892], [3.076, 2.492, 6.231], [7.045, 3.005, 14.594], [0.19, 5.564, 10.263], [6.43, 4.784, 8.876], [8.296, 6.672, 9.991], [9.149, 4.119, 7.889], [7.13, 8.957, 13.418], [2.651, 0.53, 7.766], [3.441, 8.076, 12.848], [9.586, 7.378, 6.875], [9.504, 0.503, 5.45], [8.792, 3.213, 5.45], [6.974, 1.133, 5.26], [4.856, 3.665, 11.027], [6.045, 9.573, 6.605], [5.775, 2.612, 11.877], [5.433, 1.809, 7.147], [8.686, 4.574, 6.395], [9.155, 0.036, 10.745], [8.879, 0.818, 13.925], [1.147, 4.899, 11.387], [1.196, 0.878, 8.4], [6.026, 9.659, 14.385], [10.424, 8.464, 5.978], [5.992, 3.283, 18.727], [3.076, 3.329, 17.615], [0.942, 7.715, 19.848], [3.855, 9.935, 19.494], [10.079, 1.173, 21.733], [0.295, 9.629, 19.608], [4.551, 8.003, 19.646], [10.371, 2.079, 17.648], [3.99, 7.147, 17.704], [10.373, 4.222, 14.397], [10.035, 3.151, 19.366], [2.697, 4.117, 19.471], [6.579, 4.952, 23.121], [8.341, 7.156, 19.891], [4.83, 8.904, 23.486], [4.76, 1.306, 20.071], [4.83, 7.536, 22.015], [9.231, 1.769, 12.623], [3.075, 3.702, 21.535], [6.579, 6.42, 21.727], [10.082, 3.702, 21.538], [10.078, 4.951, 23.124], [3.077, 1.173, 21.73], [6.244, 9.98, 16.388], [4.826, 3.655, 23.486], [1.332, 8.901, 23.487], [5.68, 8.119, 16.834], [10.078, 6.421, 21.731], [5.312, 0.02, 18.114], [1.331, 3.654, 23.498], [1.328, 0.844, 23.548], [8.329, 0.847, 23.547], [1.957, 6.615, 17.257], [8.325, 6.099, 23.545], [6.586, 3.7, 21.538], [4.83, 0.845, 23.54], [8.321, 2.272, 19.942], [4.829, 2.286, 22.014], [6.586, 8.949, 21.532], [9.25, 0.29, 17.087], [1.328, 7.536, 22.012], [1.328, 6.098, 23.545], [8.33, 7.538, 22.013], [1.545, 2.493, 16.564], [3.102, 9.053, 17.676], [1.351, 2.88, 14.627], [6.607, 5.573, 17.52], [9.083, 10.402, 19.06], [10.079, 10.198, 23.118], [10.016, 6.422, 19.163], [8.522, 9.808, 13.469], [9.887, 0.859, 15.176], [3.081, 6.422, 21.731], [6.581, 10.201, 23.117], [10.081, 8.95, 21.531], [7.403, 1.097, 17.258], [6.552, 1.467, 19.102], [8.888, 4.73, 19.053], [1.328, 2.289, 22.022], [8.331, 2.29, 22.02], [3.078, 10.197, 23.117], [8.334, 3.656, 23.496], [0.534, 4.446, 16.485], [4.284, 5.811, 16.251], [3.078, 4.95, 23.122], [6.582, 1.172, 21.727], [1.965, 0.031, 19.604], [4.831, 6.098, 23.548], [8.332, 8.904, 23.488], [5.054, 4.265, 17.107], [3.078, 8.949, 21.53], [0.943, 4.931, 19.356], [4.228, 5.374, 18.963], [1.804, 8.781, 15.346], [6.837, 5.227, 19.612], [5.954, 3.188, 15.749], [6.277, 3.366, 13.224], [7.586, 5.794, 12.939], [2.269, 0.688, 16.446], [4.063, 10.054, 12.949], [1.408, 2.546, 19.941], [3.666, 7.065, 10.967], [1.449, 8.014, 13.409], [9.818, 6.7, 17.153], [3.659, 0.553, 10.349], [8.406, 3.925, 14.773], [7.579, 7.053, 16.276], [2.804, 2.117, 13.242]]}, "notes_on_the_results": {"known_limit": "Where our DFT code holds a lanthanide's 4f shell in the core, it uses pslibrary's PAW files with an added f projector. That projector was set by agreement with VASP, so a repeat in VASP isn't wholly independent. "}, "run_times": ["melt and quench of 2 cells with the learned potential PET-MAD, 64 runs (160 atoms): 2,062 to 4,887 s each on 4 vCPUs (AMD EPYC, Intel Xeon).", "r²SCAN relaxation in our DFT code, 120 runs (160 atoms): 135 to 909 s each on 16 vCPUs (AMD EPYC, Intel Xeon).", "HSE06 single point in our DFT code, 3 runs (160 atoms): 547 to 818 s each on 16 vCPUs (AMD EPYC)."]}